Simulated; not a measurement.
{"material": "amorphous Ge₀.₅Ta₀.₅O₁.₃₇N₀.₅₉ on 4H-SiC", "family": "amorphous insulators on GaN and silicon carbide", "design": {"channel": "4H-SiC", "host": "Ta", "guest": "Ge", "share": 0.5, "nitrogen": 0.3}, "what": "one cell of amorphous Ge₀.₅Ta₀.₅O₁.₃₇N₀.₅₉", "formula": "Ta18Ge18N20O51", "method": "Quenched from the melt with the learned potential PET-MAD, which also gave the vibrations, and relaxed with its cell in r²SCAN (our DFT code). The gap with vibrations is from one snapshot, so its difference from the gap at rest is noisy. A gap is at Γ. It passes over one filled level for every 20 anions, and up to as many empty ones that are spread over fewer than ten atoms. The optical permittivity is from r²SCAN in VASP.", "check_against_measurements": {"summary": "Barriers for holes were compared with 18 photoemission values from three groups, mostly of simple oxides on GaN. A change of insulator within one group's values was 0.63 eV off, against 1.03 eV for predicting no change, but among the metal oxides alone it was hardly better than predicting no change. Barriers for electrons failed the same check (1.6 eV off, no better than no change), and oxynitrides, the interface's own dipole and the other properties are unchecked.", "properties": {"barrier for holes": {"bar": "missed, with an error in a change of 0.63 eV, where 0.5 was allowed and predicting no change gives 1.03", "least_change_taken_as_resolved": "0.65 eV"}}, "failed": {"barrier for electrons": "an error in a change of 1.63 eV, against a bar of 0.50 and 1.60 for predicting no change"}}, "known_limit": "Against 12 measured cases on GaN and SiC, ten of this method's conduction edges were within about 0.8 eV, as often high as low. MgO's was about 3 eV too low, and that of an oxide of Al and Ti 1.5 eV too high. So a change in the barrier for electrons between insulators was no better than predicting none.", "caveats": ["By our own rule, a cell is partly crystallised if its cations' strongest Bragg peak is over half a perfect crystal's. Glassy ones have 0.15 to 0.4 of it, and some lie between.", "The hybrid's gaps of these glasses can miss those of real films by about 2 eV either way. Silica's is 9.9 eV against a measured 8.9 (Afanas'ev and Stesmans, 2000), and MgO's barriers on GaN are 2.3 eV for holes and 0.1 for electrons, against a measured 1.2 and 2.8 (Supardan and colleagues, 2019)."], "quench_ps": 14.7, "partly_crystallised": false, "density_g_cm3": 5.941, "optical_permittivity_zz": 4.094, "gap_ev": {"r2scan": 3.218, "hse06": 4.153, "dielectric_dependent_pbe0": 4.865, "dielectric_dependent_pbe0_with_vibrations": 4.65}, "cations": {"Ge": {"anions_around": 4.0, "median_bond_angstrom": 1.791}, "Ta": {"anions_around": 5.667, "median_bond_angstrom": 1.978}}, "largest_force_left_ev_angstrom": 0.032, "structure_from_learned_potential": {"lattice_angstrom": [[11.628, 0.0, 0.0], [0.0, 11.628, 0.0], [0.0, 0.0, 11.628]], "sites_fractional": [["O", 0.4771, 0.7885, 0.7446], ["O", 0.6401, 0.9136, 0.2413], ["N", 0.0118, 0.782, 0.6044], ["O", 0.0745, 0.325, 0.4375], ["N", 0.2988, 0.2365, 0.1974], ["N", 0.8793, 0.9094, 0.2399], ["Ta", 0.4015, 0.1139, 0.2147], ["Ta", 0.1026, 0.8836, 0.508], ["Ta", 0.4432, 0.5045, 0.3719], ["O", 0.0074, 0.9922, 0.4319], ["Ta", 0.0366, 0.9571, 0.0002], ["O", 0.1955, 0.0089, 0.9615], ["N", 0.7529, 0.9762, 0.4554], ["Ta", 0.609, 0.1207, 0.97], ["Ta", 0.7479, 0.8965, 0.1175], ["O", 0.8729, 0.1427, 0.2988], ["Ge", 0.2966, 0.3053, 0.0672], ["O", 0.127, 0.9896, 0.6323], ["O", 0.8397, 0.7667, 0.7716], ["O", 0.4609, 0.6323, 0.464], ["Ge", 0.9862, 0.6255, 0.6155], ["Ge", 0.945, 0.2143, 0.849], ["Ge", 0.8368, 0.6309, 0.1162], ["O", 0.0881, 0.507, 0.2838], ["N", 0.1178, 0.55, 0.5608], ["N", 0.8334, 0.5068, 0.207], ["Ge", 0.9823, 0.4537, 0.188], ["O", 0.3665, 0.9955, 0.1094], ["O", 0.5877, 0.5942, 0.6447], ["N", 0.0284, 0.5878, 0.7683], ["Ge", 0.808, 0.7752, 0.9161], ["O", 0.9827, 0.0796, 0.0899], ["O", 0.102, 0.8758, 0.1266], ["O", 0.0551, 0.8849, 0.8339], ["Ta", 0.8034, 0.5945, 0.4077], ["N", 0.3985, 0.3996, 0.0064], ["Ge", 0.951, 0.8616, 0.7262], ["N", 0.0227, 0.3448, 0.8137], ["O", 0.8812, 0.4464, 0.4253], ["Ge", 0.1808, 0.5623, 0.7143], ["N", 0.2474, 0.448, 0.7958], ["O", 0.6302, 0.0695, 0.771], ["O", 0.8813, 0.1986, 0.5248], ["Ta", 0.6705, 0.4185, 0.2189], ["Ta", 0.5913, 0.2543, 0.434], ["Ge", 0.1379, 0.4617, 0.4247], ["Ge", 0.1761, 0.3115, 0.8223], ["N", 0.8942, 0.8659, 0.0077], ["O", 0.6414, 0.1601, 0.5506], ["O", 0.524, 0.3726, 0.2799], ["Ta", 0.8583, 0.1836, 0.125], ["O", 0.8863, 0.2556, 0.9828], ["Ge", 0.3825, 0.7228, 0.8455], ["Ta", 0.3842, 0.9598, 0.4738], ["O", 0.8213, 0.2033, 0.7629], ["O", 0.6792, 0.8325, 0.9704], ["O", 0.3465, 0.7992, 0.9706], ["O", 0.9828, 0.6735, 0.1371], ["N", 0.3325, 0.9648, 0.8033], ["O", 0.7287, 0.2872, 0.1441], ["O", 0.8046, 0.4367, 0.8442], ["O", 0.1097, 0.7975, 0.3616], ["Ta", 0.1831, 0.0382, 0.7798], ["Ge", 0.6546, 0.8735, 0.3883], ["O", 0.5161, 0.1652, 0.089], ["O", 0.2735, 0.6777, 0.7454], ["O", 0.6345, 0.2672, 0.8985], ["O", 0.9094, 0.6936, 0.3485], ["O", 0.1834, 0.2832, 0.9761], ["O", 0.8348, 0.6264, 0.9617], ["Ge", 0.3449, 0.9514, 0.9638], ["Ta", 0.5698, 0.7372, 0.5621], ["N", 0.7382, 0.0656, 0.0608], ["O", 0.5031, 0.0003, 0.9267], ["O", 0.6102, 0.5025, 0.0923], ["O", 0.0213, 0.0884, 0.8599], ["N", 0.433, 0.035, 0.6078], ["O", 0.871, 0.9821, 0.6837], ["O", 0.6563, 0.5342, 0.3456], ["Ta", 0.953, 0.4846, 0.88], ["O", 0.684, 0.3687, 0.6572], ["N", 0.2232, 0.1888, 0.7517], ["Ge", 0.3903, 0.4608, 0.859], ["N", 0.5069, 0.3919, 0.4977], ["Ta", 0.7238, 0.0251, 0.6255], ["O", 0.8474, 0.5997, 0.5709], ["O", 0.2887, 0.4646, 0.4006], ["O", 0.3275, 0.0397, 0.3436], ["O", 0.9593, 0.3062, 0.2146], ["O", 0.4816, 0.4008, 0.757], ["Ta", 0.4969, 0.9654, 0.7396], ["Ge", 0.5564, 0.4468, 0.634], ["Ta", 0.0063, 0.7988, 0.2385], ["Ge", 0.4622, 0.5343, 0.0696], ["O", 0.2655, 0.8583, 0.5138], ["Ge", 0.7252, 0.3175, 0.79], ["N", 0.6934, 0.7304, 0.4564], ["O", 0.418, 0.5658, 0.2107], ["O", 0.5211, 0.1488, 0.3345], ["N", 0.5073, 0.8597, 0.4411], ["O", 0.7386, 0.7302, 0.1619], ["O", 0.7277, 0.3066, 0.3655], ["Ge", 0.8729, 0.0047, 0.3644], ["O", 0.0085, 0.4723, 0.0348], ["Ta", 0.9134, 0.286, 0.4057], ["N", 0.6317, 0.8913, 0.6371], ["N", 0.4406, 0.5965, 0.9205]]}, "structure_after_r2scan": {"lattice_angstrom": [[11.872, -0.109, -0.232], [-0.109, 11.937, -0.159], [-0.232, -0.159, 11.173]], "sites_fractional": [["O", 0.4674, 0.7859, 0.7595], ["O", 0.6353, 0.9073, 0.2298], ["N", 0.0176, 0.7835, 0.6012], ["O", 0.0774, 0.3319, 0.4385], ["N", 0.3107, 0.2422, 0.2018], ["N", 0.8703, 0.9131, 0.2367], ["Ta", 0.414, 0.1273, 0.2212], ["Ta", 0.1048, 0.8831, 0.5042], ["Ta", 0.4347, 0.4967, 0.3702], ["O", 0.0011, 0.9865, 0.4363], ["Ta", 0.0322, 0.963, 0.0028], ["O", 0.1923, 0.0084, 0.9706], ["N", 0.7479, 0.9751, 0.457], ["Ta", 0.6089, 0.1164, 0.9694], ["Ta", 0.7424, 0.895, 0.1064], ["O", 0.873, 0.1454, 0.3086], ["Ge", 0.3019, 0.3098, 0.0685], ["O", 0.1332, 0.9918, 0.6322], ["O", 0.8502, 0.7615, 0.7578], ["O", 0.4631, 0.623, 0.4643], ["Ge", 0.9898, 0.6312, 0.6122], ["Ge", 0.9434, 0.2126, 0.844], ["Ge", 0.8308, 0.6286, 0.1057], ["O", 0.086, 0.5087, 0.277], ["N", 0.117, 0.5585, 0.5558], ["N", 0.8305, 0.5106, 0.2013], ["Ge", 0.9728, 0.4531, 0.1865], ["O", 0.3685, 0.0018, 0.1224], ["O", 0.604, 0.5966, 0.6465], ["N", 0.0281, 0.5827, 0.7676], ["Ge", 0.8123, 0.7701, 0.9049], ["O", 0.9755, 0.0826, 0.0942], ["O", 0.0957, 0.8838, 0.1313], ["O", 0.0559, 0.8929, 0.8338], ["Ta", 0.8096, 0.595, 0.3999], ["N", 0.4028, 0.3969, 0.0022], ["Ge", 0.9525, 0.8627, 0.721], ["N", 0.0177, 0.3414, 0.8068], ["O", 0.8931, 0.4544, 0.4193], ["Ge", 0.1765, 0.5606, 0.7156], ["N", 0.2448, 0.4437, 0.7842], ["O", 0.6328, 0.0511, 0.7893], ["O", 0.8967, 0.2219, 0.5425], ["Ta", 0.6678, 0.4148, 0.2181], ["Ta", 0.609, 0.2584, 0.4621], ["Ge", 0.1361, 0.4661, 0.4217], ["Ge", 0.1698, 0.3145, 0.8206], ["N", 0.8931, 0.8688, 0.0019], ["O", 0.6513, 0.1515, 0.5724], ["O", 0.5219, 0.3818, 0.264], ["Ta", 0.8556, 0.1839, 0.1266], ["O", 0.8841, 0.2527, 0.9811], ["Ge", 0.3749, 0.7208, 0.858], ["Ta", 0.3886, 0.9476, 0.4723], ["O", 0.8151, 0.1927, 0.7592], ["O", 0.6847, 0.8291, 0.9484], ["O", 0.3381, 0.8038, 0.9812], ["O", 0.9743, 0.6779, 0.1259], ["N", 0.335, 0.9763, 0.8129], ["O", 0.7281, 0.2851, 0.145], ["O", 0.8017, 0.4243, 0.8321], ["O", 0.1042, 0.7989, 0.3534], ["Ta", 0.1842, 0.0441, 0.787], ["Ge", 0.6523, 0.8696, 0.3816], ["O", 0.5179, 0.1664, 0.0919], ["O", 0.2657, 0.6762, 0.752], ["O", 0.6315, 0.2581, 0.8899], ["O", 0.9061, 0.7014, 0.3435], ["O", 0.1789, 0.3026, 0.9826], ["O", 0.8288, 0.6233, 0.9444], ["Ge", 0.3393, 0.9522, 0.9752], ["Ta", 0.5803, 0.732, 0.5543], ["N", 0.7374, 0.0639, 0.0622], ["O", 0.5086, 0.9889, 0.9434], ["O", 0.6138, 0.5046, 0.0887], ["O", 0.0248, 0.0953, 0.8605], ["N", 0.4458, 0.0184, 0.6132], ["O", 0.87, 0.9792, 0.6871], ["O", 0.666, 0.5269, 0.3502], ["Ta", 0.947, 0.4791, 0.8699], ["O", 0.6713, 0.358, 0.6453], ["N", 0.2227, 0.1909, 0.7608], ["Ge", 0.3847, 0.4615, 0.8545], ["N", 0.5086, 0.3922, 0.4932], ["Ta", 0.7196, 0.0115, 0.6358], ["O", 0.8504, 0.6053, 0.569], ["O", 0.2838, 0.4623, 0.4001], ["O", 0.3494, 0.0499, 0.3552], ["O", 0.9534, 0.3095, 0.2155], ["O", 0.4847, 0.4141, 0.757], ["Ta", 0.4961, 0.9504, 0.7554], ["Ge", 0.5579, 0.4568, 0.6337], ["Ta", 0.9929, 0.8034, 0.2302], ["Ge", 0.4676, 0.53, 0.0706], ["O", 0.2643, 0.8578, 0.51], ["Ge", 0.7212, 0.3036, 0.7818], ["N", 0.6949, 0.7297, 0.4438], ["O", 0.4176, 0.5652, 0.2108], ["O", 0.535, 0.1681, 0.3461], ["N", 0.5095, 0.8509, 0.436], ["O", 0.7404, 0.7312, 0.1486], ["O", 0.7315, 0.3114, 0.3793], ["Ge", 0.8673, 0.0066, 0.3679], ["O", 0.9992, 0.4723, 0.0307], ["Ta", 0.9173, 0.2944, 0.4118], ["N", 0.6341, 0.8761, 0.6453], ["N", 0.4296, 0.5958, 0.9261]]}, "run_times": ["r²SCAN and HSE06 on the channel's crystal in our DFT code (8 atoms): 8 s on 16 vCPUs (Intel Xeon).", "melt, quench and vibrations of the glass with PET-MAD, 6 runs (107 atoms): 2,219 to 2,381 s each on 4 vCPUs (AMD EPYC).", "r²SCAN relaxation of the glass in our DFT code, 6 runs (107 atoms): 186 to 744 s each on 16 vCPUs (AMD EPYC, Intel Xeon).", "levels of the glass in our DFT code, once with HSE06 and twice with dielectric-dependent PBE0, 6 runs (107 atoms): 331 to 685 s each on 16 vCPUs (AMD EPYC, Intel Xeon).", "melt and quench of the insulator on the channel with PET-MAD, 10 runs (279 atoms): 1,032 to 4,275 s each on 16 vCPUs (AMD EPYC, Intel Xeon).", "r²SCAN relaxation of the stack in our DFT code, 10 runs (375 atoms): 176 to 463 s each on 16 vCPUs (AMD EPYC, Intel Xeon)."]}